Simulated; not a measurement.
{"formula": "Y2ZnS4", "space_group": "Fd-3m", "property": "infrared spectrum", "method": {"name": "r²SCAN, from the harmonic vibrations at Γ and the Born charges", "program": "dft", "known_error": "In our tests of r²SCAN on 200 measured infrared and Raman lines of 41 crystals, half of the frequencies were within 1.6% and nine in ten within 7%, soft ones worst, but no intensity was compared with a measurement."}, "notes": ["By symmetry, the optical modes are A1g + Eg + 3T2g, seen in Raman spectra alone; 4T1u, seen in infrared spectra alone; and 2A2u + 2Eu + T1g + 2T2u, seen in neither.", "Only a few kinds of bond are examined in naming a mode's motion, so it may also stretch others.", "The lines are at their harmonic, transverse frequencies. Stability away from Γ wasn't calculated. Intensities are areas, averaged over directions and for a mole of the formula as it's written. A relative one has the largest as 100, and is null where symmetry forbids the line. Only the main shares of the kinetic energy are given.", "The remaining notes are on the crystal's structure and ground state.", "A real form can lie above another if it is made at high pressure or temperature. DFT can also misrank two forms, as r²SCAN puts rutile above anatase, and hcp Co above bcc."], "caution": "The crystal's structure or ground state is in some doubt; see the notes after the results.", "values": {"infrared_active_lines": 4, "strongest_line_cm-1": 200, "its_intensity_km_per_mol": 1602, "total_intensity_km_per_mol": 3551, "highest_polar_longitudinal_frequency_cm-1": 345, "lines": [{"frequency_cm-1": 62, "symmetry": "T2u", "relative_intensity": null, "raman_active": false, "kinetic_energy": "Y 77%, S 23%"}, {"frequency_cm-1": 106, "symmetry": "T1u", "relative_intensity": 5, "raman_active": false, "kinetic_energy": "Zn 50%, Y 33%, S 16%"}, {"frequency_cm-1": 120, "symmetry": "Eu", "relative_intensity": null, "raman_active": false, "kinetic_energy": "Y 87%"}, {"frequency_cm-1": 124, "symmetry": "T2g", "relative_intensity": null, "raman_active": true, "kinetic_energy": "Zn 94%"}, {"frequency_cm-1": 192, "symmetry": "T1u", "relative_intensity": 51, "raman_active": false, "kinetic_energy": "Y 50%, Zn 30%, S 20%"}, {"frequency_cm-1": 200, "symmetry": "T1u", "relative_intensity": 100, "raman_active": false, "kinetic_energy": "S 63%, Y 36%", "motion": "stretches Y–S"}, {"frequency_cm-1": 203, "symmetry": "T1g", "relative_intensity": null, "raman_active": false, "kinetic_energy": "S 100%", "motion": "turns ZnS₄ groups"}, {"frequency_cm-1": 203, "symmetry": "Eg", "relative_intensity": null, "raman_active": true, "kinetic_energy": "S 100%", "motion": "bends ZnS₄ groups"}, {"frequency_cm-1": 216, "symmetry": "T2u", "relative_intensity": null, "raman_active": false, "kinetic_energy": "S 77%, Y 23%", "motion": "turns ZnS₄ groups"}, {"frequency_cm-1": 232, "symmetry": "A2u", "relative_intensity": null, "raman_active": false, "kinetic_energy": "Y 84%, S 16%"}, {"frequency_cm-1": 243, "symmetry": "T2g", "relative_intensity": null, "raman_active": true, "kinetic_energy": "S 96%"}, {"frequency_cm-1": 246, "symmetry": "Eu", "relative_intensity": null, "raman_active": false, "kinetic_energy": "S 87%", "motion": "bends ZnS₄ groups"}, {"frequency_cm-1": 280, "symmetry": "T1u", "relative_intensity": 66, "raman_active": false, "kinetic_energy": "S 67%, Y 33%", "motion": "stretches Y–S"}, {"frequency_cm-1": 288, "symmetry": "T2g", "relative_intensity": null, "raman_active": true, "kinetic_energy": "S 98%"}, {"frequency_cm-1": 329, "symmetry": "A2u", "relative_intensity": null, "raman_active": false, "kinetic_energy": "S 84%, Y 16%", "motion": "stretches Zn–S symmetrically"}, {"frequency_cm-1": 341, "symmetry": "A1g", "relative_intensity": null, "raman_active": true, "kinetic_energy": "S 100%", "motion": "stretches Zn–S symmetrically"}]}, "structure": {"origin_choice": 2, "cell": {"a": 10.974}, "sites": [["Y", "16c", 0, 0, 0], ["Zn", "8b", 0.375, 0.375, 0.375], ["S", "32e", 0.2489, 0.2489, 0.2489]], "relaxed_in": "r²SCAN", "starting_structure": "a calculated one from the Materials Project"}, "ground_state": {"method": "r²SCAN", "program": "dft", "energy_above_hull_meV_per_atom": 59, "magnetic_order": "none"}, "notes_on_the_results": {"notes": ["The Born charges, as means over directions and each element's atoms, are 3.68 for Y, 2.63 for Zn and −2.50 for S. A flat surface's strongest phonon polariton, at which the permittivity is −1, lies at 333 cm⁻¹.", "The remaining notes are on the crystal's structure and ground state.", "Another structure of this formula, one from the Materials Project in space group Pnma, lies 42 meV per atom below the crystal.", "At its size, the gap in r²SCAN is typically 20 to 40% too narrow, by our tests, and can be under half the real one."]}, "run_times": {"this_property": ["r²SCAN DFPT Γ-point phonons, permittivity and Born charges with their ground state (14 atoms, 4×4×4 k-mesh, further k-points of its own for the field's response): 42 s on 16 vCPUs (AMD EPYC)."]}}